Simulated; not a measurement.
{"formula": "Cs2TlCrBr6", "space_group": "Fm-3m", "property": "orbital make-up of the electronic states", "method": {"name": "r²SCAN+U+rVV10 (U = 1 eV on Cr), with Löwdin's projections of the states", "program": "our DFT code", "known_error": "In our tests on eleven compounds of Cr to Ni, VASP's U, which acts on other orbitals than our DFT code's, gave the d states 1 to 9 points more of the valence edge, in one made the lowest empty state another band's, and moved the d states' centre up by up to 0.4 eV and the anion's p down by up to 0.6 in the five where those were compared, while another choice of orbitals often changes a share by 10 to 60% of itself."}, "notes": ["Our DFT code projects the states on free atoms' orbitals, made orthogonal by Löwdin's method, and our own script averages over energy, so counts and shares are approximate.", "A shell's centre is the mean energy of the middle 80% of its filled states, over all its element's atoms, and its marks are the means around their 10% and 90% points. Its count includes its share of the bonds, so a formally empty shell has one too.", "Energies are from the valence-band top, and states are counted down to −17 eV. A shell may have gaps between its marks, so its centre is a mean and needn't be a level. Weight in a distant band can pull a mark far out, and the centre too.", "The U lowers the filled states of the shell that it acts on and raises the empty ones, so these figures depend on its size.", "The shares of the highest filled and the lowest empty state are means over any states that are degenerate with them. Those within 0.3 eV can differ, since a flatter band nearby can outweigh that state.", "The rest of the states lies in shells that aren't named, such as most elements' outer s, or in no orbital, as between the atoms. Most metals' empty p shells aren't projected on, so their neighbours' counts and shares take in part of that weight.", "The empty d shell of Cs isn't projected on, so the other atoms' shares take in part of that weight.", "These states are calculated without spin–orbit coupling, which would split Br 4p, Cs 5p and Tl 6p.", "The remaining notes are on the crystal's structure and ground state.", "In our tests on five chlorides and bromides, the gap in r²SCAN with a U was up to 1.5 eV too narrow.", "With spin–orbit coupling a gap in r²SCAN+U+rVV10 is usually too narrow, so it needn't be nearer the real one than the gap without.", "r²SCAN+U+rVV10 can choose the wrong magnetic order, or give one to a crystal that really has none."], "values": {"filled_shells": {"Cs 5p": {"electrons_per_atom": 6.0, "centre_eV": -7.11, "lower_mark_eV": -7.2, "upper_mark_eV": -7.1}, "Tl 6s": {"electrons_per_atom": 1.9, "centre_eV": -3.43, "lower_mark_eV": -5.3, "upper_mark_eV": -0.3}, "Tl 6p": {"electrons_per_atom": 1.0, "centre_eV": null, "lower_mark_eV": null, "upper_mark_eV": -1.2}, "Cr 3d": {"electrons_per_atom": 4.6, "centre_eV": -2.2, "lower_mark_eV": -3.7, "upper_mark_eV": -0.8}, "Br 4p": {"electrons_per_atom": 5.5, "centre_eV": -1.7, "lower_mark_eV": -3.4, "upper_mark_eV": -0.6}}, "shares_within_0.3_eV_of_the_valence_band_top_percent": {"Br 4p": 59, "Tl 6s": 30, "Cr 3d": 6, "the rest": 4}, "shares_within_0.3_eV_of_the_conduction_band_bottom_percent": {"Cr 3d": 53, "Br 4p": 31, "Tl 6p": 7, "Tl 6s": 3, "the rest": 6}, "shares_of_the_highest_filled_state_percent": {"Br 4p": 61, "Tl 6s": 35, "the rest": 4}, "shares_of_the_lowest_empty_state_percent": {"Cr 3d": 57, "Br 4p": 29, "Tl 6p": 7, "the rest": 7}}, "structure": {"cell": {"a": 11.178}, "sites": [["Cs", "8c", 0.25, 0.25, 0.25], ["Tl", "4a", 0, 0, 0], ["Cr", "4b", 0.5, 0.5, 0.5], ["Br", "24e", 0.2747, 0, 0]], "relaxed_in": "r²SCAN+U+rVV10 (U = 1 eV on Cr)", "starting_structure": "a calculated one from the Alexandria database"}, "ground_state": {"method": "r²SCAN+U+rVV10", "program": "our DFT code", "energy_above_hull_meV_per_atom": 21, "magnetic_order": "antiferromagnetic"}, "notes_on_the_results": {"notes": ["Part of Tl 6p lies far down, among the s bands, which pull its lower mark down to −14.0 eV, and can pull its centre too, which comes out at −5.36 eV, so neither is given as a value.", "The highest energy at which Cs 5p holds most of the states is −7.05 eV, and the next band begins 1.40 eV above that."]}, "run_times": {"this_property": ["Our DFT code, r²SCAN+U+rVV10 single point with density of states (20 atoms, 4×4×4 k-mesh, 9×9×9 k-mesh for the density of states, spin-polarised): 74 s on 16 vCPUs (AMD EPYC)."]}}